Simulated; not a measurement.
{"reaction": "TaF4(OtBu) → TaF4 + OtBu", "what": "Loss of OtBu from (tert-butoxo)tetrafluorotantalum as a radical, in the gas", "ligands": {"OtBu": "tert-butoxo"}, "about": "Each species is calculated as one uncharged molecule in vacuum, in its lowest form found, whatever its form in a real solid, liquid or vapour. Molecules are chosen to fill series, and some have never been made.", "series": ["Loss of X from TaF4X as a radical, in the gas", "Loss of OtBu from Ta(OtBu)Z4 as a radical, in the gas"], "method": {"program": "The DFT code, in Gaussian basis sets, with all electrons and scalar relativity (X2C).", "structures": "Shapes, conformers and spins were searched with the learned potential OrbMol-v2. The lowest few of each spin were then relaxed in PBE0-D3(BJ), which also gave the harmonic vibrations. That used x2c-TZVPPall on C and H, and the energies' basis on other atoms.", "energies": "Single points on those structures, each with a search for lower electronic states, in x2c-TZVPPall (quadruple zeta from K on) with added diffuse functions, and with no counterpoise correction. Open shells are unrestricted, and so is a singlet where that lowers it. Each species has the spin that is lowest in ωB97M-V, which is the main method. ωB97M(2) is a double hybrid. Its second-order term can fail badly for a partly filled d shell, above all in the first row.", "CCSD(T)": "On restricted Hartree–Fock orbitals, in x2c-TZVPPall, plus MP2's change on going to x2c-QZVPPall with added diffuse functions. Hf to Hg instead have cc-pwCVTZ-PP and cc-pwCVQZ-PP, with core potentials. The valence is correlated, with any shells just under it, and the rest is frozen. It isn't extrapolated to a complete basis.", "thermal_terms": "An ideal gas at 1 bar, of rigid rotors with PBE0-D3(BJ)'s unscaled harmonic vibrations. The entropy of modes under about 100 cm⁻¹ is damped by Grimme's formula. Only one conformer counts, so entropies and free energies of floppy molecules are rough. All the methods share these terms, and the spin–orbit shift.", "charges_and_bond_orders": "Intrinsic charges and spin populations come from the DFT code's own form of intrinsic atomic orbitals, and bond orders are Wiberg–Mayer indices in similar orbitals.", "spin_orbit_coupling": "Its shift is that of self-consistent two-component PBE0, in a triple-zeta basis with spin–orbit core potentials on heavy atoms. A light degenerate radical has its first-order lowering instead, and a free F, Cl or Br atom has its hydride's shift plus that lowering (an atom's from the DFT code's built-in PBE atom)."}, "check_against_measurements": "This reaction counts as unchecked, as the check had too few cases like it. On 30 measured transition metals' bond enthalpies (nearly all to F, Cl or methyl, and none of them to Zr or Hf), ωB97M-V is off by a mean of 18 kJ/mol (4.8%), and passes the marks that were set beforehand.", "check_of_the_search": "Of 139 random reactions that were searched again, with 2.5 times the effort and other random starts, 0 of 263 species and 2 of 32 saddles came out over 4 kJ/mol lower. The largest fall in a barrier was 41 kJ/mol (13%). The reaction enthalpies moved by a mean of 0.1 kJ/mol (0.04%). That leaves out 1 whose repeat hadn't ended.", "products_less_reactants": {"enthalpy_at_298_K_kJ_per_mol": {"ωB97M-V": 452.2, "PBE0-D3(BJ)": 441.5, "r²SCAN-D4": 444.9, "ωB97M(2)": 466.5, "CCSD(T)": 473.3}, "agreement": "The 5 values agree on its sign. They span 32 kJ/mol, or 7% of ωB97M-V's.", "its_parts_kJ_per_mol": {"ωB97M-V electronic energy": 464.1, "spin–orbit shift": -2.0, "PBE0-D3(BJ) zero-point energy": -10.9, "heating to 298 K": 0.9}, "PBE0-D3(BJ)_entropy_at_298_K_J_per_mol_K": 181, "ωB97M-V_Gibbs_energy_at_1_bar_kJ_per_mol": {"298 K": 398, "500 K": 359, "700 K": 319}, "D3(BJ)_dispersion's_part_of_PBE0's_value_kJ_per_mol": 13.3}, "the_broken_bond_in_PBE0-D3(BJ)": {"ligand": "OtBu", "distances_Å": {"Ta–O": 1.819}, "bond_order": 1.18, "relaxed_force_constant_N_per_m": 495, "ligand's_intrinsic_charge_e": -0.2, "ligand's_Bader_charge_e": -0.47, "electronic_energy_to_part_the_unrelaxed_fragments_kJ_per_mol": 528, "their_relaxation_afterwards_kJ_per_mol": {"the rest": -65, "the ligand": -9}}, "ceilings_on_the_rate": {"method": "A rough ceiling, as no path was searched: the equilibrium constant, times the rate at which the two products would rejoin if every collision of hard spheres 5 Å across did so, and at most kT/h. A barrier to rejoining, a change of spin or the need to line up makes the real rate lower, perhaps by powers of ten. It's the forward rate alone, in the high-pressure limit, so a small molecule at a reactor's pressure can be far slower, and a surface far faster. The rates aren't checked against measurements, and an error of 10 kJ/mol changes one 8-fold at 300 °C. The methods share their entropies, whose error can be tenfold too, and isn't in the spread.", "200 °C": {"log10_of_the_rate_per_s": {"ωB97M-V": -30.5, "PBE0-D3(BJ)": -29.3, "r²SCAN-D4": -29.7, "ωB97M(2)": -32.0, "CCSD(T)": -32.8}, "spread_across_methods_in_powers_of_ten": 3.5, "in_ωB97M-V": {"set_by": "the products' parting", "ΔH_kJ_per_mol": 451, "log10_of_the_prefactor_of_exp(−ΔH/RT)_per_s": 19.3}}, "300 °C": {"log10_of_the_rate_per_s": {"ωB97M-V": -21.7, "PBE0-D3(BJ)": -20.7, "r²SCAN-D4": -21.0, "ωB97M(2)": -23.0, "CCSD(T)": -23.6}, "spread_across_methods_in_powers_of_ten": 2.9, "in_ωB97M-V": {"set_by": "the products' parting", "ΔH_kJ_per_mol": 449, "log10_of_the_prefactor_of_exp(−ΔH/RT)_per_s": 19.3}}, "400 °C": {"log10_of_the_rate_per_s": {"ωB97M-V": -15.5, "PBE0-D3(BJ)": -14.7, "r²SCAN-D4": -15.0, "ωB97M(2)": -16.6, "CCSD(T)": -17.2}, "spread_across_methods_in_powers_of_ten": 2.5, "in_ωB97M-V": {"set_by": "the products' parting", "ΔH_kJ_per_mol": 448, "log10_of_the_prefactor_of_exp(−ΔH/RT)_per_s": 19.2}}}, "species": [{"species": "TaF4(OtBu)", "name": "(tert-butoxo)tetrafluorotantalum", "formula": "C4H9F4OTa", "spin": "singlet", "starts_relaxed": {"by the learned potential": 32, "by DFT, until clearly higher": 3}, "in_PBE0-D3(BJ)": {"bonds_to_the_centre": [{"ligand": "F", "count": 2, "distances_Å": {"Ta–F": 1.882}, "bond_order": 0.77, "relaxed_force_constant_N_per_m": 421, "ligand's_intrinsic_charge_e": -0.49}, {"ligand": "F", "count": 2, "distances_Å": {"Ta–F": 1.864}, "bond_order": 0.8, "relaxed_force_constant_N_per_m": 426, "ligand's_intrinsic_charge_e": -0.48}, {"ligand": "OtBu", "count": 1, "distances_Å": {"Ta–O": 1.819}, "bond_order": 1.18, "relaxed_force_constant_N_per_m": 495, "ligand's_intrinsic_charge_e": -0.2}], "angles_degrees": {"F–Ta–F": [86, 87, 88, 133, 165], "F–Ta–O": [97, 98, 114]}, "centre's_charge_e": {"intrinsic": 2.15, "Bader": 3.19}, "dipole_moment_D": 4.73, "highest_filled_level_eV": -9.62, "orbital_gap_eV": 8.15, "zero_point_energy_kJ_per_mol": 353.7, "entropy_at_298_K_J_per_mol_K": 482, "strongest_harmonic_infrared_bands_[cm⁻¹,km/mol]": [[642, 220], [676, 186], [703, 135], [1056, 494], [1197, 126]], "atoms_Å": "Ta 0.000 0.000 0.000; F -0.379 -1.474 -1.107; F 0.183 -1.207 1.409; F 0.830 1.266 1.131; F 1.170 0.590 -1.326; C -3.853 1.575 -0.366; C -2.529 1.880 0.303; C -2.643 1.877 1.815; C -1.917 3.168 -0.212; O -1.630 0.805 -0.059; H -4.576 2.356 -0.126; H -4.248 0.620 -0.018; H -3.736 1.532 -1.449; H -1.669 2.052 2.274; H -3.322 2.668 2.137; H -3.035 0.923 2.169; H -0.943 3.342 0.248; H -2.567 4.010 0.031; H -1.796 3.129 -1.295"}}, {"species": "TaF4", "name": "tantalum tetrafluoride", "formula": "F4Ta", "spin": "doublet", "⟨S²⟩_in_ωB97M-V": 0.751, "starts_relaxed": {"by the learned potential": 16, "by DFT, until clearly higher": 5}, "in_PBE0-D3(BJ)": {"bonds_to_the_centre": [{"ligand": "F", "count": 4, "distances_Å": {"Ta–F": 1.857}, "bond_order": 0.85, "relaxed_force_constant_N_per_m": 473, "ligand's_intrinsic_charge_e": -0.47}], "angles_degrees": {"F–Ta–F": [97, 140]}, "centre's_charge_e": {"intrinsic": 1.87, "Bader": 2.7}, "centre's_intrinsic_spin_population": 0.96, "dipole_moment_D": 0.0, "highest_filled_level_eV": -6.6, "orbital_gap_eV": 3.92, "zero_point_energy_kJ_per_mol": 21.7, "entropy_at_298_K_J_per_mol_K": 340, "strongest_harmonic_infrared_bands_[cm⁻¹,km/mol]": [[161, 44], [672, 56], [682, 401]], "atoms_Å": "Ta 0.000 0.000 0.000; F 0.083 1.720 -0.693; F -1.391 0.309 1.191; F 1.829 -0.321 0.011; F -0.521 -1.708 -0.510"}}, {"species": "OtBu", "name": "tert-butoxyl radical", "formula": "C4H9O", "smiles": "CC(C)(C)[O]", "spin": "doublet", "⟨S²⟩_in_ωB97M-V": 0.754}], "run_times": ["search over shapes, conformers and spins, with the learned potential OrbMol-v2, 3 runs (5 to 19 atoms): 16 to 102 s each on 4 vCPUs (AMD EPYC, Intel Xeon).", "PBE0-D3(BJ) relaxations and vibrations, in the DFT code (19 atoms): 525 s on 8 vCPUs (AMD EPYC).", "single points in four functionals, with PBE0's charges and bond orders, in the DFT code (19 atoms): 227 s on 8 vCPUs (AMD EPYC).", "PBE0-D3(BJ) relaxations and vibrations, in the DFT code, 2 runs (5 to 14 atoms): 50 to 732 s each on 4 vCPUs (AMD EPYC).", "single points in four functionals, with PBE0's charges and bond orders, in the DFT code, 2 runs (5 to 14 atoms): 60 to 85 s each on 4 vCPUs (AMD EPYC).", "PBE0 single points without and with spin–orbit coupling, in the DFT code (19 atoms): 18 s on 8 vCPUs (AMD EPYC).", "CCSD(T) in a triple-zeta basis, and MP2 in a quadruple-zeta one, in the DFT code (19 atoms): 25 s on one H200.", "PBE0 single points without and with spin–orbit coupling, in the DFT code, 2 runs (5 to 14 atoms): 18 to 50 s each on 4 vCPUs (AMD EPYC).", "CCSD(T) in a triple-zeta basis, and MP2 in a quadruple-zeta one, in the DFT code (5 atoms): 168 s on 8 vCPUs (AMD EPYC).", "CCSD(T) in a triple-zeta basis, and MP2 in a quadruple-zeta one, in the DFT code (14 atoms): 158 s on 16 vCPUs (AMD EPYC).", "PBE0-D3(BJ) single points of the two unrelaxed fragments, in the DFT code (5 atoms): 18 s on 8 vCPUs (Intel Xeon)."]}